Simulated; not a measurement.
{"formula": "Rb2CuCl4", "space_group": "Cmce", "property": "the elastic constants, and the bulk, shear and Young's moduli", "method": {"name": "small strains, starting from the crystal as relaxed in vdW-DF-cx", "program": "VASP 6.6.1", "run_in": "vdW-DF-cx", "as_run": ["VASP strained the relaxed crystal, in vdW-DF-cx."], "by_quantity": ["bulk modulus: vdW-DF-cx, Hill's mean"], "in_general": "The cell is strained slightly along each independent direction, its atoms are relaxed, and the elastic constants are read from the stresses, in the ground state's own method and magnetic order. The moduli are Hill's means for a dense polycrystal at 0 K. They say how a perfect crystal gives at first, and nothing of when it yields or breaks. Our DFT code, VASP or ABINIT gives the forces and stresses, and our own scripts fit the constants to them. Outside our DFT code they also relax the atoms, and they correct VASP's stress for its cutoff."}, "notes": ["VASP strained the relaxed crystal, in vdW-DF-cx."], "structure": {"cell": {"a": 15.688, "b": 7.022, "c": 7.022}, "sites": [["Rb", "8d", 0.3612, 0, 0], ["Cu", "4a", 0, 0, 0], ["Cl", "8d", 0.1511, 0, 0], ["Cl", "8f", 0, 0.231, 0.2309]], "relaxed_in": "vdW-DF-cx", "starting_structure": "a measured one from the Crystallography Open Database"}, "values": {"bulk_modulus_in_GPa": 16, "shear_modulus_in_GPa": 8, "Young's_modulus_in_GPa": 21}, "notes_on_the_results": {"notes": ["Elastic constants in GPa (atoms relaxed under strains of about 1%, x along a and y in the plane of a and b): C₁₁ = 41.5, C₁₂ = 11.2, C₁₃ = 11.0, C₂₂ = 27.8, C₂₃ = 4.1, C₃₃ = 27.2, C₄₄ = 14.2, C₅₅ = 4.3, C₆₆ = 4.4.", "A polycrystal, by Hill's mean: bulk modulus 15.9 GPa, shear modulus 8.1 GPa, Young's modulus 20.9 GPa, Poisson's ratio 0.28."]}, "run_times": {"this_calculation": ["The learned potential PET-OMat, finite-difference Hessian to precondition DFT's relaxation, 7 runs (28 atoms): 13 to 16 s each on 4 vCPUs (AMD EPYC), summing to 1.7 min.", "VASP, vdW-DF-cx relaxation in a fixed cell for the elastic constants, 7 runs (28 atoms, 256 k-points, spin-polarised): from 78 min (3 steps) to 3.5 h (4 steps) on 32 vCPUs (AMD EPYC), summing to 16 h.", "VASP, vdW-DF-cx single point for the elastic constants (28 atoms, 256 k-points, spin-polarised): 41 min on 32 vCPUs (AMD EPYC).", "Together these used 532 vCPU-hours."]}}